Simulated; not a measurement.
{"formula": "CuV2O6", "space_group": "P-1", "property": "thermal expansion", "method": {"name": "the quasi-harmonic approximation to first order (Grüneisen's relation), by finite displacements in r²SCAN", "program": "The DFT code for the forces and stresses, with our own scripts for the phonons and their sums", "known_error": "In our test of r²SCAN on 31 insulators without moments, mostly simple and all bonded in three dimensions, which left out unsettled results, the mean coefficient near 300 K was typically 9% from the measured one, and nine in ten were within 20%."}, "notes": ["Wavevectors q are in the reciprocal axes of the conventional cell.", "The remaining notes are on the crystal's structure and ground state.", "r²SCAN can choose the wrong magnetic order, or give one to a crystal that really has none."], "caution": "The crystal's structure or ground state is in some doubt; see the notes after the results.", "values": {"mean_linear_expansion_at_300_K_1e-6_per_K": null}, "structure": {"cell": {"a": 3.592, "b": 4.904, "c": 6.68, "alpha": 77.59, "beta": 86.51, "gamma": 73.87}, "sites": [["Cu", "1a", 0, 0, 0], ["V", "2i", 0.2122, 0.5481, 0.681], ["O", "2i", 0.0808, 0.8652, 0.752], ["O", "2i", 0.2856, 0.2826, 0.8877], ["O", "2i", 0.2734, 0.4686, 0.3986]], "relaxed_in": "r²SCAN", "starting_structure": "a calculated one from the Materials Project"}, "ground_state": {"method": "r²SCAN", "program": "dft", "energy_above_hull_meV_per_atom": 0, "magnetic_order": "ferromagnetic", "kind_of_order_is_decided_in_this_method": false}, "notes_on_the_results": {"notes": ["The expansion isn't settled, since its wavevectors have to be checked by a finer set, which would probably take longer than a run is given here. Also, at the wavevectors that were sampled some modes change so steeply with strain that by 300 K the terms which this first-order theory leaves out are large. The mode most at fault lies at 50 cm⁻¹, with 58% of its kinetic energy on Cu, and has a Grüneisen parameter of 6.2. Taken at face value it gives a mean linear coefficient of 23.9 × 10⁻⁶/K. The numbers that follow may be far off, and aren't counted as results. The phonons are frozen waves at 4 special wavevectors, in supercells of up to 18 atoms, with the crystal pulled and pushed by up to 0.8%. The wavevectors were chosen from the lattice alone, since none of the learned potentials could guide the choice.", "At 300 K the mean linear coefficient is 23.9 × 10⁻⁶/K: 3.2 along a, 28.7 along b and 15.3 along c. The mean coefficient is 18.4 at 100 K and 22.7 at 200 K. By 400 K its length in one direction has changed by over 1.7%, beyond which this first-order theory isn't trusted. At face value, and if the crystal stays solid, it gives 24.3 at 400 K, 24.4 at 500 K, 24.4 at 700 K, 24.4 at 1000 K, 24.4 at 1300 K and an average of 24.4 from 300 to 1000 K, which isn't counted as a result. The modes and the stiffness are kept as at 0 K, so above 300 K a real crystal's coefficient usually rises further than these do.", "At 300 K the coefficient is the mean Grüneisen parameter, 0.47, times the heat capacity, 2.43 J/(K cm³), over three times the bulk modulus, 15.9 GPa by Reuss's bound, all at the volume that zero-point motion gives at 0 K. The first two multiply to the thermal pressure coefficient, by which the pressure rises at fixed volume: 1.14 MPa/K. The full quasi-harmonic approximation, which lets the crystal soften as it swells, gives 27.0 × 10⁻⁶/K, and in insulators tends to overshoot. Here the full approximation takes each frequency as a straight line in the strain. In our test on seven cubic crystals, a fifth to a third of its rise over the first-order value came from that simplification.", "The lowest third of the modes, at 145 cm⁻¹ on average and with 51% of their kinetic energy on O, have a Grüneisen parameter of 0.98, and add 22.0 × 10⁻⁶/K to the mean coefficient. For the middle third (343 cm⁻¹, 71% on O) those are 0.07 and 1.4, and for the highest (724 cm⁻¹, 78% on O) 0.06 and 0.6. Each parameter may be off by 0.4 or more. Modes with a negative Grüneisen parameter cancel 15% of what the rest adds.", "In so low a symmetry the expansion's principal directions needn't be the cell's axes. The three principal coefficients are −8.9, 3.6 and 77.0 × 10⁻⁶/K at 300 K. The lowest lies at 68° to a, 42° to b and 38° to c, and the highest at 82° to a, 49° to b and 59° to c. At that rate α changes by +4.25°, β changes by −0.13° and γ changes by +1.62° for each 1000 K.", "Zero-point motion changes the static crystal's volume by +0.54%, and warming to 300 K by a further +1.65%, which makes 12.54 Å³ per atom. That takes the bulk modulus from the static crystal's 15.0 GPa to 17.5. The heat capacity at 300 K is 18.1 J/(K·mol of atoms) at constant volume, and 18.3 at constant pressure.", "The calculated modes' frequencies follow, in cm⁻¹ at the volume of 0 K, with each one's Grüneisen parameter under an even pressure in brackets. At q = (0, 0, 1/2), which stands for 25.0% of the zone: 32 (−1.74), 62 (1.58), 98 (0.31), 106 (1.26), 129 (0.13), 146 (1.09), 164 (−0.64), 191 (0.52), 223 (0.79), 224 (1.58), 270 (0.26), 283 (0.01), 295 (0.19), 324 (0.42), 354 (0.01), 385 (−0.05), 391 (−0.22), 419 (−0.01), 456 (0.42), 497 (0.34), 548 (−0.13), 631 (−0.32), 750 (0.09), 842 (−0.16), 856 (−0.20), 954 (−0.16), 961 (−0.08). At q = (0, 1/2, 1/2), which stands for 25.0% of the zone: 62 (4.65), 75 (3.76), 101 (−0.05), 119 (0.13), 129 (1.51), 171 (0.82), 171 (0.35), 184 (0.14), 206 (0.61), 248 (0.40), 269 (0.00), 284 (−0.15), 296 (0.10), 308 (0.26), 352 (0.00), 359 (−0.43), 378 (0.38), 418 (−0.04), 465 (0.52), 500 (0.30), 548 (−0.11), 592 (−0.25), 750 (0.09), 863 (0.15), 899 (−0.44), 939 (0.06), 981 (−0.30). At q = (1/2, 0, 1/2), which stands for 25.0% of the zone: 70 (0.72), 82 (3.32), 101 (0.96), 143 (0.98), 171 (1.60), 172 (0.73), 202 (0.70), 218 (−0.09), 259 (−0.09), 280 (0.02), 302 (−0.45), 318 (0.15), 350 (−0.04), 360 (0.17), 380 (0.25), 405 (−0.27), 408 (0.69), 424 (0.37), 447 (0.64), 478 (0.07), 502 (−0.40), 757 (0.12), 775 (0.13), 836 (−0.14), 871 (−0.10), 914 (−0.10), 929 (−0.21). At q = (1/2, 1/2, 1/2), which stands for 25.0% of the zone: 50 (6.06), 114 (1.02), 135 (1.53), 153 (0.10), 171 (−0.02), 175 (0.00), 196 (−0.53), 224 (0.73), 232 (0.21), 288 (0.38), 293 (−0.73), 309 (0.10), 346 (−0.09), 351 (0.17), 394 (0.21), 407 (−0.09), 422 (0.08), 423 (0.77), 452 (0.75), 475 (0.01), 494 (−0.34), 738 (0.08), 755 (0.19), 879 (−0.10), 888 (0.00), 915 (−0.10), 928 (−0.34).", "In DFT the crystal has no imaginary mode at the wavevectors that were calculated for these numbers, at the volume that it has at rest. But in the learned potential PET-OMat, which relaxes the structure in place of DFT, the crystal has modes that are very soft or change very steeply with strain. If it has a very soft mode after all, so few wavevectors miss what that adds. Left out are defects, melting and other changes of phase, and any anharmonicity beyond the modes' shift with strain. The spins are held in their order of 0 K at every temperature, so the change of volume as that order is lost, as in Invar, is left out too, as is their heat capacity. Heat's excitation of an ion's low-lying d or f levels isn't calculated, so where such levels are unequally filled the axes can be far off.", "A separate calculation of its harmonic spectrum, by frozen waves, found no imaginary mode at its own wavevectors.", "The remaining notes are on the crystal's structure and ground state.", "The magnetic order is undecided, since the lowest states are too close to rank with confidence.", "The gap depends on the order: in r²SCAN and on the same k-points, another state, with opposed spins and no net moment, has a gap that is 0.07 eV wider.", "Without a U, the gap in r²SCAN of a compound with moments on an open d shell can be several times too narrow."]}, "run_times": {"this_property": ["The learned potential PET-OMat, relaxation, and quasi-harmonic phonons in supercells (9-atom unit cell): 2.3 min on 4 vCPUs (Intel Xeon).", "r²SCAN single point, 802 runs (spin-polarised): from 9 s (9 atoms, 240 k-points) to 59 s (18 atoms, 120 k-points) on 16 vCPUs, summing to 7.5 h.", "Together these used 120 vCPU-hours."]}}